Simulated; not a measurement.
{"series": "Ions by the loss of CO from Ru(allyl)(CO)ₙ, in the gas", "what_changes": "the number of CO ligands, n", "about": "These values are gathered from the members' own records, and the series may have further members that aren't given here. A pair of members is compared in the methods that have both. The methods disagree on it if two put it in opposite orders, each by more than any stated margin, and it's otherwise too close to tell if one is within that margin. Signs are counted likewise. A percentage is null where the mean size is within the margin. Agreement between methods doesn't show that they're right.", "quantities": [{"quantity": "the threshold at 0 K of dissociative ionisation, in eV", "methods_and_checks": ["A threshold is the least energy that an electron has to bring for the parts at rest, with no barrier or resonance calculated, and a negative one means that the step gives out energy. Single points in PySCF, in a triple-zeta basis with diffuse functions (quadruple zeta for CCSD(T)), on ωB97X-D3(BJ) structures, with a shared spin–orbit shift and, unless the value is vertical, zero-point energy. A member may never have been made. Each ion has the lowest form that any start reached. Other isomers weren't searched for, and may lie lower. The check that follows covers only the members that are marked as within it. On 16 measured thresholds of dissociative ionisation (of halomethanes, three hydrides and three carbonyls), ωB97M-V is off by a mean of 0.25 eV (2.1%), which passes the limit of 3% that was set beforehand, as do its trends."], "members": [{"member": "e⁻ + Ru(allyl)(CO) → Ru(allyl)⁺ + CO + 2 e⁻", "ωB97M-V": 8.47, "PBE0-D3(BJ)": 8.82, "r²SCAN-D4": 9.07, "B2GP-PLYP-D3(BJ)": 8.94, "CCSD(T)": 8.71}, {"member": "e⁻ + Ru(allyl)(CO)2 → Ru(allyl)(CO)⁺ + CO + 2 e⁻", "ωB97M-V": 8.87, "PBE0-D3(BJ)": 9.19, "r²SCAN-D4": 9.32, "B2GP-PLYP-D3(BJ)": 9.12, "CCSD(T)": 8.93}, {"member": "e⁻ + Ru(allyl)(CO)3 → Ru(allyl)(CO)2⁺ + CO + 2 e⁻", "note": "ωB97M-V lies 0.31 eV outside the other functionals' range for this value, so the main value is unsure. In smaller compounds of transition metals where it did so, CCSD(T) usually lay towards the others.", "ωB97M-V": 8.22, "PBE0-D3(BJ)": 8.54, "r²SCAN-D4": 8.73, "B2GP-PLYP-D3(BJ)": 8.57}], "agreement": {"margin": 0.05, "all methods": {"on_each_member's_sign": {"agree": 3, "disagree": 0}, "on_each_pair's_order": {"agree": 3, "disagree": 0}}, "PBE0-D3(BJ) against ωB97M-V": {"on_each_member's_sign": {"agree": 3, "disagree": 0}, "on_each_pair's_order": {"agree": 3, "disagree": 0}, "mean_difference": 0.33, "mean_absolute_difference_as_percent_of_the_mean_size": 3.9, "mean_absolute_difference_in_changes_between_members_as_percent_of_their_mean_size": 4.6}, "r²SCAN-D4 against ωB97M-V": {"on_each_member's_sign": {"agree": 3, "disagree": 0}, "on_each_pair's_order": {"agree": 3, "disagree": 0}, "mean_difference": 0.52, "mean_absolute_difference_as_percent_of_the_mean_size": 6.1, "mean_absolute_difference_in_changes_between_members_as_percent_of_their_mean_size": 23.1}, "B2GP-PLYP-D3(BJ) against ωB97M-V": {"on_each_member's_sign": {"agree": 3, "disagree": 0}, "on_each_pair's_order": {"agree": 3, "disagree": 0}, "mean_difference": 0.357, "mean_absolute_difference_as_percent_of_the_mean_size": 4.2, "mean_absolute_difference_in_changes_between_members_as_percent_of_their_mean_size": 33.8}, "CCSD(T) against ωB97M-V": {"on_each_member's_sign": {"agree": 2, "disagree": 0}, "on_each_pair's_order": {"agree": 1, "disagree": 0}, "mean_difference": 0.15, "mean_absolute_difference_as_percent_of_the_mean_size": 1.7, "mean_absolute_difference_in_changes_between_members_as_percent_of_their_mean_size": 45.0}}}, {"quantity": "the threshold at 0 K of dissociative attachment, with the electron on what remains, in eV", "methods_and_checks": ["A threshold is the least energy that an electron has to bring for the parts at rest, with no barrier or resonance calculated, and a negative one means that the step gives out energy. Single points in PySCF, in a triple-zeta basis with diffuse functions (quadruple zeta for CCSD(T)), on ωB97X-D3(BJ) structures, with a shared spin–orbit shift and, unless the value is vertical, zero-point energy. A member may never have been made. Each ion has the lowest form that any start reached. Other isomers weren't searched for, and may lie lower. Thresholds of attachment aren't checked against measurements."], "members": [{"member": "e⁻ + Ru(allyl)(CO) → Ru(allyl)⁻ + CO", "note": "The triplet of Ru(allyl)⁻ lies too close to its singlet to be sure of its spin. In ωB97M-V, Ru(allyl)⁻ is a mixture of spins (⟨S²⟩ is 0.88, against 0.00 for a pure singlet), and no energy is corrected for that. Its own record has more doubts.", "ωB97M-V": 1.69, "PBE0-D3(BJ)": 1.95, "r²SCAN-D4": 2.06, "B2GP-PLYP-D3(BJ)": 1.97, "CCSD(T)": 1.64}, {"member": "e⁻ + Ru(allyl)(CO)2 → Ru(allyl)(CO)⁻ + CO", "note": "The triplet of Ru(allyl)(CO)⁻ lies too close to its singlet to be sure of its spin.", "ωB97M-V": 1.08, "PBE0-D3(BJ)": 1.24, "r²SCAN-D4": 1.23, "B2GP-PLYP-D3(BJ)": 0.74, "CCSD(T)": 0.75}, {"member": "e⁻ + Ru(allyl)(CO)3 → Ru(allyl)(CO)2⁻ + CO", "ωB97M-V": -0.54, "PBE0-D3(BJ)": -0.44, "r²SCAN-D4": -0.42, "B2GP-PLYP-D3(BJ)": -0.88}], "agreement": {"margin": 0.05, "all methods": {"on_each_member's_sign": {"agree": 3, "disagree": 0}, "on_each_pair's_order": {"agree": 3, "disagree": 0}}, "PBE0-D3(BJ) against ωB97M-V": {"on_each_member's_sign": {"agree": 3, "disagree": 0}, "on_each_pair's_order": {"agree": 3, "disagree": 0}, "mean_difference": 0.173, "mean_absolute_difference_as_percent_of_the_mean_size": 15.7, "mean_absolute_difference_in_changes_between_members_as_percent_of_their_mean_size": 7.2}, "r²SCAN-D4 against ωB97M-V": {"on_each_member's_sign": {"agree": 3, "disagree": 0}, "on_each_pair's_order": {"agree": 3, "disagree": 0}, "mean_difference": 0.213, "mean_absolute_difference_as_percent_of_the_mean_size": 19.3, "mean_absolute_difference_in_changes_between_members_as_percent_of_their_mean_size": 11.2}, "B2GP-PLYP-D3(BJ) against ωB97M-V": {"on_each_member's_sign": {"agree": 3, "disagree": 0}, "on_each_pair's_order": {"agree": 3, "disagree": 0}, "mean_difference": -0.133, "mean_absolute_difference_as_percent_of_the_mean_size": 29.0, "mean_absolute_difference_in_changes_between_members_as_percent_of_their_mean_size": 27.8}, "CCSD(T) against ωB97M-V": {"on_each_member's_sign": {"agree": 2, "disagree": 0}, "on_each_pair's_order": {"agree": 1, "disagree": 0}, "mean_difference": -0.19, "mean_absolute_difference_as_percent_of_the_mean_size": 13.7, "mean_absolute_difference_in_changes_between_members_as_percent_of_their_mean_size": 45.9}}}]}